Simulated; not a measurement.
{"formula": "Mg4Te3S", "space_group": "Pmn2_1", "property": "point defect", "of": {"defect": "Al on Mg's site", "site": ["Mg", "2a", 0, 0.8259, 0.4546]}, "method": {"name": "r²SCAN+rVV10 supercell at one k-point, searched from several starting structures in PBEsol, corrected for its size, and set against HSE06's band edges", "program": "VASP 6.6.1, with our DFT code for the band edges and the permittivity, and pydefect 0.10.1 for the correction", "known_error": "Twenty donors' levels were 0.15 eV from measured ones on average, but the seven deeper than 0.1 eV were 0.4 off and the worst 1.4; formation energies were 0.5 eV off for Schottky and Frenkel pairs, nearly all in halides, and a like calculation of neutral oxygen vacancies was 0.8 eV off."}, "notes": ["Charges from +1 to −3 were calculated, in a supercell of 48 atoms whose images lie 10.5 Å apart. There, at one mean-value k-point, away from Γ, VASP relaxed 22 defect structures with PBEsol, and then, with r²SCAN+rVV10, the best at each charge that the defect held. A relaxation stops, often at its first step in the second functional, once it is predicted to gain under 4 meV more in the first or 8 meV in the second, and that gain is counted. One that runs out of steps may have up to 50 meV left. The size correction (after Kumagai and Oba) uses a static permittivity of 7.1 to 7.6 by axis. Of three sites it is on the one that is lowest at a charge of +1, by 0.07 and 0.14 eV in PBEsol. Its other charges were started only there, and on another site its levels may differ.", "The remaining notes are on the crystal's structure and ground state.", "The gap in r²SCAN+rVV10 is typically 20 to 30% too narrow, by our tests.", "With spin–orbit coupling a gap in r²SCAN+rVV10 is usually too narrow, so it needn't be nearer the real one than the gap without."], "caution": "Some of these results are doubtful; see the notes after them.", "values": {"host_band_gap_eV": 3.34, "stable_charges": null, "transition_levels": [{"charges": "+1/0", "above_valence_band_eV": null, "below_conduction_band_eV": null}, {"charges": "0/-1", "above_valence_band_eV": null, "below_conduction_band_eV": null}], "formation_energy_with_fermi_level_at_valence_band_top_eV": {"+1": -1.62, "0": null, "-1": 4.15}, "formation_energy_with_fermi_level_in_mid_gap_eV": 0.05, "growth_for_these_energies": {"favours_the_defect": "most", "chemical_potentials_from_elements_at_0_K_eV": {"Al": 0.0, "Mg": -1.14}, "in_equilibrium_with": ["the phases into which the crystal would decompose, in its place", "elemental Al", "solid MgTe from the Materials Project", "solid MgAl₂Te₄ (structure by analogy)"]}, "unpaired_electrons": {"+1": 0, "0": 1, "-1": 0}}, "structure": {"cell": {"a": 8.837, "b": 7.648, "c": 7.172}, "sites": [["Mg", "2a", 0, 0.1335, 0], ["Mg", "2a", 0, 0.8259, 0.4546], ["Mg", "4b", 0.2308, 0.6783, 0.0009], ["Te", "2a", 0, 0.1581, 0.6114], ["Te", "4b", 0.2481, 0.3301, 0.1127], ["S", "2a", 0, 0.8285, 0.1112]], "relaxed_in": "r²SCAN+rVV10", "starting_structure": "a calculated one from the Alexandria database"}, "ground_state": {"method": "r²SCAN+rVV10", "program": "our DFT code", "energy_above_hull_meV_per_atom": 28, "magnetic_order": "none"}, "notes_on_the_results": {"notes": ["Aligned by the mean electrostatic potential, HSE06's valence-band top lies 0.30 eV below r²SCAN+rVV10's, and its conduction-band bottom 0.01 eV below r²SCAN+rVV10's, whose gap is 3.05 eV with the supercell's settings. These values leave out spin–orbit coupling, which narrows the ground state's gap by 0.18 eV. Unless it is said below, a deep level stays put while those edges move, so its depth changes by that edge's shift.", "The charges' crossing (+1/−1) lies 2.88 eV above the valence-band top.", "At a charge of +1, it has 1 S at 2.32 Å and 3 Te at 2.63 Å, where Mg had 1 S at 2.46 Å and 3 Te at 2.77 Å. At a charge of −1, it has 1 S at 2.41 Å, 2 Te at 2.79 Å and 2 Mg at 2.92 Å, where Mg had 1 S at 2.46 Å and 3 Te at 2.77 Å (of which 1 Te is now 4.25 Å away), and lies 1.7 Å off the site. At a charge of 0 the defect has the localised electron. 35% of its orbital is on one Al, with 38% in all on three Te and 15% on one S nearby. The Al's bond to S, of 2.32 Å, lengthens by 0.17 Å, and its 3 bonds to Te, of 2.63 Å, lengthen by between 0.13 and 0.16 Å. The Al moves 0.20 Å relative to those neighbours.", "These energies put the crystal 28 meV per atom above its competing phases of other formulas, which is within the functional's error, so it is taken as level with them, which narrows the chemical potentials' range or fixes them.", "The following capture's numbers are only for information, and aren't settled, since the energy of one of its two charges isn't. At a charge of 0 the defect can capture a hole from the valence-band top, which frees 2.68 eV. The atoms then move, by 5.0 amu^½ Å in mass-weighted distance, and give 0.72 eV to phonons, so the emission peaks at 1.97 eV. Of that relaxation, 0.11 eV is the correction for the cell's size, mostly for the ions' polarisation beyond it. The motion and its forces are only those within the cell. By the forces that set off that motion, the phonons' mean energy is 25 meV, and so the Huang–Rhys factor is 29. That makes the band 0.31 eV wide at half its height in the cold, and 0.47 eV at 300 K. The two states' parabolas cross 1.3 eV up, which is the classical barrier to capture without light. Any error in HSE06's gap passes into these energies.", "At a charge of 0 the electron is loosely trapped. In our tests such ones came out up to 1.1 eV deeper than in HSE06, so that charge's energy and levels aren't settled.", "These numbers aren't settled, and are only for information. The charges that came out stable are +1, 0 and −1. With the Fermi level at the valence-band top, the formation energy came out at 1.07 eV at a charge of 0. A localised carrier's energy is from an orbital of the distorted cell without it, and moves with its band edge from r²SCAN to HSE06. Counted from the valence-band top, the runs put the level (+1/0) at 2.68 eV and the level (0/−1) at 3.08 eV.", "With the Fermi level at the valence-band top, the formation energy is 12.15 eV at a charge of −3. By these runs that charge is never stable, and in a larger cell the defect may not keep it.", "With the Fermi level less than 1.62 eV above the valence-band top its energy is below zero, so it would form until it had pushed the Fermi level back.", "Only the nearest neighbours are listed, so longer bonds may be left out. HSE06 often makes so wide a gap too narrow, by a few tenths of an eV or, in the widest, by over 2 eV, so levels may lie further from one edge or both than is given, and one just inside the true gap may be missed. The edges' error also passes into the formation energies of charged states, and of those with a shallow or localised carrier.", "The remaining notes are on the crystal's structure and ground state.", "Learned potentials relaxed some other structures of this formula and put them higher, and DFT didn't calculate them, so one may still be lower."]}, "run_times": {"this_property": ["Our DFT code, r²SCAN single point, 2 runs (16 atoms): 15 s (24 k-points) and 38 s (96 k-points) on 4 vCPUs (AMD EPYC).", "Our DFT code, r²SCAN single point with band energies (16 atoms, 24 k-points, bands at 57 k-points): 16 s on 16 vCPUs (AMD EPYC).", "Our DFT code, r²SCAN single point with band energies, 2 runs (16 atoms): 25 s (24 k-points, bands at 11 k-points) and 28 s (54 k-points, bands at 4 k-points) on 4 vCPUs (AMD EPYC).", "Our DFT code, HSE06 single point with band energies (16 atoms, 3×3×3 k-mesh, bands at 3 k-points): 2.4 min on 16 vCPUs (AMD EPYC).", "Our DFT code, r²SCAN DFPT Γ-point phonons, permittivity and Born charges with their ground state (16 atoms, 24 k-points, further k-points of its own for the field's response): 1.7 min on 16 vCPUs (AMD EPYC).", "pydefect, finite-size charge corrections, 27 runs: 2 to 3 s each on 4 vCPUs (AMD EPYC), summing to 65 s.", "Its runs, timed or not, include those on the perfect crystal, and any on an element, but not those behind its hull of competing phases."]}}